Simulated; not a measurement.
{"formula": "Ta2O5", "space_group": "Cm", "property": "point defect", "of": {"defect": "Sm on Ta's site", "site": ["Ta", "2a", 0.4796, 0, 0.4523]}, "method": {"name": "HSE06 supercell at one k-point, with the atoms held where r²SCAN left them after a search in PBEsol, and corrected for its size, with the 4f electrons of Sm held in the core, as many as Sm³⁺ has", "program": "VASP 6.6.1, with our DFT code for the band gap and the permittivities, and pydefect 0.10.1 for the correction", "known_error": "This sort of defect wasn't checked systematically, but donors' levels deeper than 0.1 eV were 0.3 eV from measured ones on average, and anion vacancies' 0.5 eV; any level at which the 4f shell of Sm gains or loses an electron is missing, and so is any charge that needs one; it binds localised holes less deeply than our study in r²SCAN, by up to 2 eV in the widest gaps."}, "notes": ["The 4f electrons of Sm are held in the core, so any band edge, level or trapping that they would bring is left out.", "This Sm has no valence electron left to give once the defect's charge is −2, so at +2 the further holes are on the host's atoms. Only the nearest neighbours are listed, so longer bonds may be left out.", "In such a compound of Ta, HSE06's gap may be too wide as well as too narrow, and the levels' depths err with it.", "The remaining notes are on the crystal's structure and ground state.", "In a wide-gap oxide of Ti, V, Nb, Ta, Mo or W, the gap in r²SCAN is typically 0 to 15% below the measured edge of absorption, by our tests."], "caution": "Some of these results are doubtful; see the notes after them.", "values": {"host_band_gap_eV": 4.64, "stable_charges": [2, -2], "further_charges_may_be_stable": true, "transition_levels": [{"charges": "+2/-2", "above_valence_band_eV": 0.97, "below_conduction_band_eV": 3.66}]}, "structure": {"cell": {"a": 12.646, "b": 6.989, "c": 7.149, "beta": 121.84}, "sites": [["Ta", "2a", 0, 0, 0], ["Ta", "2a", 0.0483, 0, 0.5536], ["Ta", "2a", 0.4796, 0, 0.4523], ["Ta", "2a", 0.5438, 0, 0.0457], ["Ta", "4b", 0.2739, 0.2641, 0.0405], ["O", "2a", 0.0739, 0, 0.3191], ["O", "2a", 0.3158, 0, 0.161], ["O", "2a", 0.5091, 0, 0.7393], ["O", "2a", 0.5946, 0, 0.3662], ["O", "2a", 0.7285, 0, 0.1449], ["O", "2a", 0.8262, 0, 0.9457], ["O", "2a", 0.9562, 0, 0.7042], ["O", "4b", 0.1249, 0.208, 0.0603], ["O", "4b", 0.165, 0.1949, 0.737], ["O", "4b", 0.4238, 0.2005, 0.9943], ["O", "4b", 0.4255, 0.269, 0.3751]], "relaxed_in": "r²SCAN", "starting_structure": "a calculated one from the Materials Project"}, "ground_state": {"method": "r²SCAN", "program": "our DFT code", "energy_above_hull_meV_per_atom": 56, "magnetic_order": "none"}, "notes_on_the_results": {"notes": ["Charges from +2 to −2 were calculated, in a supercell of 84 atoms whose images lie 10.0 Å apart. There, at one mean-value k-point, away from Γ, VASP relaxed 20 defect structures with PBEsol, and then, with r²SCAN, the best at each charge that the defect held. A relaxation stops, often at its first step in the second functional, once it is predicted to gain under 4 meV more in the first or 8 meV in the second, and that gain is counted. One that runs out of steps may have up to 50 meV left. The size correction (after Kumagai and Oba) uses a static permittivity of 22 to 33 by axis. Of three sites it is on the one that is lowest at a charge of −2, by 0.71 and 0.87 eV in PBEsol. Its other charges were started only there, and on another site its levels may differ. Of the five sites that Ta has, only three were calculated.", "VASP then ran HSE06 on five of the defect's structures and on the perfect cell, with the atoms held. Those are the states that were stable in r²SCAN or might become so, and the hybrid hasn't tested any other charge. The valence-band top is the perfect cell's highest level, moved by r²SCAN's step from its k-point to the true top, and the gap of 4.6 eV is HSE06's by our DFT code. These values leave out spin–orbit coupling, which narrows the ground state's gap by 0.04 eV.", "As the Fermi level rises through the gap, the defect's charge goes from +2 to −2. (+2/−2) lies 0.97 eV above the valence-band top and 3.66 eV below the conduction-band bottom. It takes more than one electron at once (negative U), and there the charge +1 lies 0.68 eV higher, 0 lies 0.70 eV higher and −1 lies 0.07 eV higher.", "Counting from the valence-band top, the study from r²SCAN's energies, in the same gap, has (+2/−1) at 0.91 eV; (−1/−2) at 1.04 eV. That study's energy at a charge of −1 isn't plain r²SCAN's, whose self-interaction tends to spread a carrier. The trapped hole's energy is taken from its orbital, as calculated in the same structure without that carrier.", "At a charge of −2, it has 7 O at 2.16 to 2.61 Å, where Ta had 5 O at 1.85 to 2.02 Å, and lies 0.3 Å off the site. At a charge of +2, it has 5 O at 2.11 to 2.47 Å, where Ta had 5 O at 1.85 to 2.02 Å (of which 1 O is now 2.61 Å away), and lies 0.8 Å off the site, and one O atom has moved 1.5 Å off its site, and two O have formed a bond of 1.45 Å.", "At a charge of +2, HSE06 leaves a force of 1.6 eV/Å, net of any in the perfect cell, on an atom, so that state might gain up to some tenths of an eV by relaxing. With self-interaction taken out, the study in r²SCAN traps a hole 1.04 eV from the valence-band top, at a charge of −1. Methods can differ by half an eV or more on such a carrier, even on one structure.", "The remaining notes are on the crystal's structure and ground state.", "The crystal lies 56 meV per atom above another structure of this formula, one built by analogy with a form of Nb₂O₅, in space group C2/c.", "Another structure of this formula, one from the Materials Project in space group C2/m, lies 42 meV per atom below the crystal."]}, "run_times": {"this_property": ["Our DFT code, r²SCAN single point (21 atoms, 48 k-points): 16 s on 4 vCPUs (AMD EPYC).", "Our DFT code, HSE06 single point with band energies (21 atoms, 3×3×3 k-mesh, bands at 6 k-points): 1.9 min on 16 vCPUs (AMD EPYC).", "Our DFT code, r²SCAN single point with band energies (21 atoms, 75 k-points, bands at 4 k-points): 26 s on 4 vCPUs (AMD EPYC).", "Our DFT code, r²SCAN DFPT Γ-point phonons, permittivity and Born charges with their ground state (21 atoms, 48 k-points, further k-points of its own for the field's response): 69 s on 16 vCPUs (AMD EPYC).", "pydefect, finite-size charge corrections, 32 runs: 2 to 7 s each on 4 vCPUs, summing to 96 s.", "Its runs, timed or not, include those on the perfect crystal, and the semilocal search for the defect's structures."]}}